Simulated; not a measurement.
{"formula": "Cs2RbAlH6", "space_group": "Fm-3m", "property": "relaxed structure and formation energy", "method": {"name": "r²SCAN", "program": "dft", "known_error": "On compounds other than oxides and halides in our tests, it missed measured formation enthalpies by 0.06 eV per atom and volumes by 1.6% on average. Its competing phases and elements may have used any of our builds. Put on one zero, their energies agreed within 0.13 meV per atom in nine of ten, but about one magnetic run in fifty ended in another state."}, "notes": ["A learned potential took the relaxation's first steps, and DFT finished it. No distortion of lower symmetry was looked for, except any that an order of spins or orbitals brings, so the crystal may be unstable against one.", "The hull is built from a list of measured and predicted phases of these elements, in the same method. Most of those were relaxed by a learned potential and then loosely by DFT, which in a few left the potential's cell as it was.", "The formation energy leaves out zero-point energy, which matters with so much hydrogen.", "The formation energy is relative to bcc Cs, bcc Rb, fcc Al and H₂ molecules.", "Our list of phases has no other structure of this formula, so none was compared.", "The gap in r²SCAN is typically 20 to 30% too narrow, by our tests."], "values": {"formation_energy_eV_per_atom": -0.33, "energy_above_hull_meV_per_atom": 0, "cohesive_energy_eV_per_atom": 2.3, "band_gap_eV": 3.43, "gap_is_direct": false, "least_direct_gap_eV": 3.72, "density_g_per_cm3": 3.51, "volume_Å3_per_atom": 18.16, "magnetic_order": "none", "dimensions_of_bonding": 3, "is_polar": false, "nearest_neighbours_Å": {"Al–H": 1.77, "Rb–H": 2.72, "Cs–H": 3.21}, "neighbours": {"Cs": "12 H at 3.21 Å [distorted CsH₁₂ cuboctahedron]", "Rb": "6 H at 2.72 Å [RbH₆ octahedron]", "Al": "6 H at 1.77 Å [AlH₆ octahedron]", "H": "1 Al at 1.77 Å, 1 Rb at 2.72 Å and 4 Cs at 3.21 Å"}, "shortest_distances_of_other_pairs_Å": {"Cs–Rb": 3.89, "Cs–Al": 3.89}, "lowest_mixture_of_other_formulas": [{"formula": "Cs2AlH5", "space_group": "Pmn2_1", "share_of_atoms": 0.8, "formation_energy_eV_per_atom": -0.328, "structure_is_by_analogy": true}, {"formula": "RbH", "space_group": "Fm-3m", "share_of_atoms": 0.2, "formation_energy_eV_per_atom": -0.257, "structure_is_from": "the Materials Project"}], "energy_above_that_mixture_meV_per_atom": -16}, "structure": {"cell": {"a": 8.99}, "sites": [["Cs", "8c", 0.25, 0.25, 0.25], ["Rb", "4a", 0, 0, 0], ["Al", "4b", 0.5, 0.5, 0.5], ["H", "24e", 0.3027, 0, 0]], "relaxed_in": "r²SCAN", "before_relaxation": {"source": "a calculated one from the Alexandria database", "space_group": "Fm-3m", "cell": {"a": 8.97}, "sites": [["Cs", "8c", 0.25, 0.25, 0.25], ["Rb", "4a", 0, 0, 0], ["Al", "4b", 0.5, 0.5, 0.5], ["H", "24e", 0.3012, 0, 0]]}}, "notes_on_the_results": {"notes": ["The relaxed crystal is itself among the listed phases, one from Alexandria.", "No moments survive from a start with parallel spins.", "The band gap is indirect, from a point near k = (0.57, 0.57, 0) to Γ. The least direct gap lies at X. Here k is in the reciprocal axes of the conventional cell."]}, "run_times": {"relaxation_and_ground_state": ["The learned potential PET-MAD, first guess at the structure, which DFT may not use (10 atoms): 11 s on 4 vCPUs (AMD EPYC).", "r²SCAN single point, 2 runs (10 atoms): 4 s (6×6×6 k-mesh) and 5 s (4×4×4 k-mesh, spin-polarised) on 4 vCPUs (AMD EPYC).", "r²SCAN relaxation (10 atoms, 4×4×4 k-mesh, 5 steps): 7 s on 4 vCPUs (AMD EPYC).", "r²SCAN single point with band energies, 2 runs (10 atoms, 4×4×4 k-mesh): 4 s (bands at 33 k-points) and 5 s (bands at 19 k-points) on 4 vCPUs.", "Together these used 2.4 vCPU-minutes."]}}